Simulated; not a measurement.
{"formula": "La2PdAu3Sn4", "space_group": "P-4m2", "property": "plasma frequency and Fermi velocity", "method": {"name": "r²SCAN", "program": "The DFT code and BoltzTraP2 26.3.1", "known_error": "In our tests on 28 metals, its plasma frequencies missed the measured ones by 13% in the median and were mostly too high, most of all in the magnets Fe and FeSn, at 1.7 and 2.6 times the measured."}, "notes": ["BoltzTraP2 interpolated the bands from 1440 irreducible k-points. The sums over the Fermi surface are at 300 K, without spin–orbit coupling. The plasma frequency is Drude's, unscreened. All electrons are taken to have one mean free path λ, which isn't calculated. Correlations that make electrons heavier are left out."], "values": {"plasma_frequency_eV": 4.27, "rms_fermi_velocity_1e5_m_per_s": 6.34, "resistivity_times_mean_free_path_1e-16_ohm_m2": 18.2, "lowest_plasma_frequency_eV": 3.33, "highest_plasma_frequency_eV": 4.67, "resistivity_times_mean_free_path_along_best_axis_1e-16_ohm_m2": 15.1, "resistivity_times_mean_free_path_along_worst_axis_1e-16_ohm_m2": 30.4}, "structure": {"cell": {"a": 4.643, "c": 11.17}, "sites": [["La", "2g", 0, 0.5, 0.2343], ["Pd", "1a", 0, 0, 0], ["Au", "1b", 0.5, 0.5, 0], ["Au", "2g", 0, 0.5, 0.6387], ["Sn", "1c", 0.5, 0.5, 0.5], ["Sn", "1d", 0, 0, 0.5], ["Sn", "2g", 0, 0.5, 0.876]], "relaxed_in": "r²SCAN", "starting_structure": "a calculated one from the Alexandria database"}, "ground_state": {"method": "r²SCAN", "program": "dft", "energy_above_hull_meV_per_atom": 20, "magnetic_order": "none"}, "notes_on_the_results": {"notes": ["The plasma frequency is 4.67 eV in the ab plane and 3.33 along c, with a root mean square of 4.27. On their own k-mesh, these sums have 0.42 states per eV and atom at the Fermi level.", "The resistivity times λ is 15.1 × 10⁻¹⁶ Ω m² in the ab plane and 30.4 along c, with a harmonic mean of 18.2."]}, "run_times": {"this_property": ["r²SCAN single point with band energies (10 atoms, 196 k-points, bands at 40 k-points): 46 s on 4 vCPUs (AMD EPYC).", "r²SCAN single point with band energies, 9 runs (10 atoms, 196 k-points): from 17 s (bands at 92 k-points) to 47 s (bands at 320 k-points) on 16 vCPUs (AMD EPYC), summing to 5.4 min.", "BoltzTraP2, band interpolation and Boltzmann transport, 5 runs (10 atoms, 5 bands): from 5 s (40 irreducible k-points) to 20 s (1,440 irreducible k-points) on 4 vCPUs (AMD EPYC), summing to 43 s.", "Together these used 92 vCPU-minutes."]}}